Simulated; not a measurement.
{"formula": "Cs2Al(NO3)5", "space_group": "P3_121", "property": "Bader charges", "method": {"name": "r²SCAN, with Bader's analysis of the density", "program": "our DFT code", "known_error": "In our tests on over 100 crystals, our DFT code's and VASP's mean charges of an element differed by 0.01 e in the median, and by about 0.3 e at most, in perchlorates, where our DFT code's match a calculation with all the electrons."}, "notes": ["Sites are numbered by element in the order of the structure's list, and are given only where an element's atoms differ by 0.05 e or more.", "A Bader charge is not an oxidation state: in a salt it's usually smaller, and in an alloy it also counts how the atoms share the space.", "Our own script averages the atoms' charges, and gives any maximum of the density on a bond between two like atoms of a non-metal or metalloid to those atoms.", "The remaining notes are on the crystal's structure and ground state.", "The gap in r²SCAN is typically 20 to 30% too narrow, by our tests."], "structure": {"cell": {"a": 11.059, "c": 9.954}, "sites": [["Cs", "3a", 0.2959, 0, "1/3"], ["Cs", "3b", 0.4624, 0, "5/6"], ["Al", "3a", 0.6862, 0, "1/3"], ["N", "3a", 0.902, 0, "1/3"], ["N", "6c", 0.0937, 0.749, 0.9406], ["N", "6c", 0.2454, 0.6834, 0.5811], ["O", "3a", 0.0106, 0, "1/3"], ["O", "6c", 0.0293, 0.7042, 0.36], ["O", "6c", 0.088, 0.8815, 0.6009], ["O", "6c", 0.1089, 0.6181, 0.5948], ["O", "6c", 0.1269, 0.7623, 0.8126], ["O", "6c", 0.1882, 0.3777, 0.3534], ["O", "6c", 0.1884, 0.4981, 0.9081], ["O", "6c", 0.2985, 0.61, 0.5742]], "relaxed_in": "r²SCAN", "starting_structure": "a calculated one from the Materials Project"}, "values": {"mean_charges_e": {"Cs": 0.95, "Al": 2.6, "N": 0.91, "O": -0.6}, "charges_of_unlike_sites_e": {"O1": -0.45, "O2": -0.52, "O3": -0.67, "O4": -0.8, "O5": -0.79, "O6": -0.49, "O7": -0.53, "O8": -0.49}, "mean_basin_volumes_Å3": {"Cs": 36.0, "Al": 3.3, "N": 6.0, "O": 15.8}}, "ground_state": {"method": "r²SCAN", "program": "our DFT code", "energy_above_hull_meV_per_atom": 0, "magnetic_order": "none"}, "notes_on_the_results": {"notes": ["The basins leave out 3% of the cell, where the density is under 0.001 electrons per bohr³."]}, "run_times": {"this_property": ["Our DFT code, r²SCAN single point with Bader charges (69 atoms, 48 k-points): 54 s on 16 vCPUs (AMD EPYC)."]}}